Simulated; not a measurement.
{"formula": "Tm", "space_group": "P6_3/mmc", "property": "sound speeds, the Debye temperature, and rough estimates of the thermal conductivity", "method": {"name": "Christoffel's equation for sound, starting from the crystal as relaxed in BLYP", "program": "dft", "run_in": "BLYP", "by_quantity": ["Debye temperature, longitudinal speed of sound, transverse speed of sound: BLYP, from the elastic constants"], "in_general": "The elastic constants, from strained cells in the ground state's own method, give the speeds and the Debye temperature. Cahill's model gives the conductivity of a glass, and Slack's formula a rough one for the crystal, with no scattering calculated and the anharmonicity guessed from Poisson's ratio. In our test on 51 measured crystals, with r²SCAN's elastic constants, Slack's was typically off by a factor of 2.6, either way. The ground state's own program gives the stresses. Our own scripts fit the elastic constants to them, and apply the published formulas.", "caveats": ["Our PAW files hold the 4f electrons of Tm in the core, as those of a trivalent ion, so its 4f moments and levels are left out unless a method treats that shell by name."]}, "structure": {"cell": {"a": 3.595, "c": 5.562}, "sites": [["Tm", "2c", "1/3", "2/3", 0.25]], "relaxed_in": "BLYP", "starting_structure": "a measured one from the Crystallography Open Database"}, "values": {"longitudinal_sound_speed_of_a_polycrystal_in_km/s": 3.01, "shear_sound_speed_of_a_polycrystal_in_km/s": 1.77, "Debye_mean_of_the_sound_speeds_in_km/s": 1.96, "highest_sound_speed_in_any_direction_in_km/s": 3.1, "lowest_sound_speed_in_any_direction_in_km/s": 1.75, "acoustic_impedance_of_a_polycrystal_in_MRayl": 27.1, "Debye_temperature_from_the_elastic_constants_in_K": 186, "least_lattice_thermal_conductivity_at_300_K_by_Cahill's_model_in_W/(m_K)": 0.36, "lattice_thermal_conductivity_at_300_K_by_Slack's_formula_in_W/(m_K)": null}, "notes_on_the_results": {"notes": ["Sound, from the elastic constants by the DFT code's BLYP: in a polycrystal 3.01 km/s lengthwise and 1.77 in shear, from a bulk modulus of 43.8 GPa, a shear modulus of 28.2 GPa and a density of 9.01 g/cm³. Its acoustic impedance is 27.1 MRayl.", "The three waves' speeds in km/s are 2.99, 1.76 and 1.75 along a; 3.10, 1.76 and 1.76 along c. Over all directions they range from 1.75 to 3.10.", "Debye temperature: 186 K, from a mean speed of 1.96 km/s, which is over the single crystal's directions and weights the slowest waves most.", "Cahill's model gives 0.36 W/(m K) at 300 K for the conductivity that its lattice would have as a glass, which is roughly the least that it could have.", "In BLYP it is a metal, whose electrons carry and scatter heat, so Slack's estimate is left out."]}, "run_times": {"this_calculation": ["BLYP relaxation in a fixed cell for the elastic constants, 2 runs (2 atoms, 7,935 k-points, 1 step): 4 to 5 s each on 4 vCPUs (AMD EPYC).", "BLYP relaxation in a fixed cell for the elastic constants, 2 runs (2 atoms, 7,935 k-points, 3 steps): 16 to 27 s each on 16 vCPUs.", "Together these used 12 vCPU-minutes."]}}